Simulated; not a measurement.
{"formula": "CoNiAs4", "space_group": "P2/m", "property": "surface energy and work function", "of": {"face": "(0 0 1)", "terminations": ["As, with Co at 0.75 Å beneath it as cut", "As, with Ni at 0.79 Å beneath it as cut"]}, "method": {"name": "r²SCAN on a slab", "program": "dft", "known_error": "In our r²SCAN tests, work functions were 0.2 eV too low on average and up to 0.7 (37 faces of 16 crystals), and five elements' mean surface energies within 21% of measurement; compounds' are untested."}, "notes": ["The slab has no spin, so any moment that Co or Ni would take up at the face is left out.", "The surface stress is rough: in our test on one face of a metal, it went from 0.8 to 1.9 N/m with the mesh and the thickness.", "The cut breaks 6.1 Co–As (2.31 Å) and 6.1 Ni–As (2.36 Å) bonds per nm², for the two new faces together.", "The slab's two sides differ, so its energy and stress are their means, and any pair of numbers is in the order of the terminations.", "The slab is bare and stoichiometric. A learned potential (PET-OMat) chose its cut and starting positions, from which r²SCAN relaxed it, with its middle held. A reconstruction may have been missed, and no other thickness was tried.", "The remaining notes are on the crystal's structure and ground state.", "r²SCAN puts the magnetic metals Cr, Fe and Co too low in energy beside many of their compounds, so one that has been made can seem unstable, most of all where that element is among its competing phases."], "structure": {"cell": {"a": 4.881, "b": 3.36, "c": 5.794, "beta": 90.1}, "sites": [["Co", "1a", 0, 0, 0], ["Ni", "1h", 0.5, 0.5, 0.5], ["As", "2m", 0.1927, 0, 0.3645], ["As", "2n", 0.3006, 0.5, 0.8715]], "relaxed_in": "r²SCAN", "starting_structure": "a calculated one from the Materials Project", "slab": {"atoms": 36, "thickness_A": 17.4, "surface_cell": {"a": 4.88, "b": 6.72, "gamma": 90.0}}}, "values": {"mean_surface_energy_J_per_m2": 1.3, "work_function_eV": [4.94, 5.06], "mean_tensile_surface_stress_averaged_over_directions_N_per_m": 0.8, "outer_atoms_move_out_from_slab_middle_A": [{"As": {"least": -0.04, "greatest": 0.16}}, {"As": 0.02}]}, "ground_state": {"method": "r²SCAN", "program": "dft", "energy_above_hull_meV_per_atom": 14, "magnetic_order": "none"}, "notes_on_the_results": {"notes": ["Relaxing doubles the face's cell."]}, "run_times": {"this_property": ["The learned potential PET-OMat, first guess at the structure, which DFT may not use (6 atoms): 8 s on 4 vCPUs (AMD EPYC).", "The learned potential PET-OMat, screening and relaxations of candidate slabs, 3 runs (at most 112 atoms): from 77 s (1 face) to 3.4 min (13 faces) on 16 vCPUs, summing to 6.2 min.", "r²SCAN relaxation in a fixed cell, 3 runs (cell with vacuum): from 68 s (36 atoms, 36 k-points, 5 steps) to 1.8 min (30 atoms, 49 k-points, 6 steps) on 16 vCPUs, summing to 4.2 min.", "r²SCAN single point, 6 runs: from 18 s (6 atoms, 2,400 k-points) to 1.7 min (36 atoms, 108 k-points, cell with vacuum) on 16 vCPUs, summing to 5.7 min.", "Together these used 4.3 vCPU-hours.", "These runs were for 3 cuts of its faces together."]}}